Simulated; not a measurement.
{"formula": "HgZnNi2F8", "space_group": "Cmmm", "property": "effective masses", "method": {"name": "r²SCAN+U without spin–orbit coupling or phonons, as the bare bands' conductivity masses, averaged over each edge's carriers at 300 K", "program": "The DFT code and BoltzTraP2 26.3.1"}, "notes": ["A carrier's mass is the harmonic mean over directions.", "The distance to the next band is the least at one k-point, among the states within 0.1 eV of the edge.", "The masses are averaged over magnetic domains.", "Spin–orbit coupling on its heavy atoms can change the masses markedly.", "The moments are held in their order, which a real crystal may have lost at 300 K. Another order, even of nearly the same energy, can halve or double a heavy mass.", "These masses can depend strongly on the U, and with the same U two codes differed by a quarter in one of our tests. Real carriers in such a crystal may hop as small polarons, which are left out.", "The remaining notes are on the crystal's structure and ground state.", "In our tests on five chlorides and bromides, the gap in r²SCAN with a U was up to 1.5 eV too narrow. We have tested no fluoride, whose gap may be several eV too narrow.", "r²SCAN+U can choose the wrong magnetic order, or give one to a crystal that really has none."], "caution": "Some of these results are doubtful; see the notes after them.", "structure": {"cell": {"a": 6.785, "b": 6.874, "c": 6.454}, "sites": [["Hg", "2a", 0, 0, 0], ["Zn", "2d", 0, 0, 0.5], ["Ni", "4l", 0, 0.5, 0.261], ["F", "4i", 0, 0.3261, 0], ["F", "4j", 0, 0.3052, 0.5], ["F", "8o", 0.208, 0, 0.2783]], "relaxed_in": "r²SCAN+U (U = 2.4 eV on Ni)", "starting_structure": "a calculated one from the Alexandria database"}, "values": {"electron_mass_mₑ": 0.55, "electron_masses_by_direction_mₑ": {"along b": 0.51, "along c": 0.54, "along a": 0.59}, "electron_density_of_states_mass_mₑ": 0.54, "effective_density_of_conduction_states_at_300_K_per_cm3": 9.9e+18, "distance_to_the_next_conduction_band_of_its_spin_eV": 1.39, "hole_mass_mₑ": 4.5, "hole_masses_by_direction_mₑ": {"along b": 3.5, "along a": 4.4, "along c": 6.6}, "hole_density_of_states_mass_mₑ": 5.8, "effective_density_of_valence_states_at_300_K_per_cm3": 3.5e+20, "distance_to_the_next_valence_band_of_its_spin_eV": 0.0}, "ground_state": {"method": "r²SCAN+U", "program": "dft", "energy_above_hull_meV_per_atom": 44, "magnetic_order": "antiferromagnetic"}, "notes_on_the_results": {"notes": ["The magnetic cell is twice as large as the crystal's primitive cell. That folds the bands, so the next band can be the same one, brought from another wavevector."], "on_the_method": {"known_error": "We have no test on magnets or on bands as narrow as its holes', whose masses depend strongly on the functional and the U, and whose real carriers often hop as small polarons."}}, "run_times": {"this_property": ["r²SCAN+U single point with band energies, 7 runs (24 atoms, 128 k-points, spin-polarised): from 19 s (bands at 63 k-points) to 94 s (bands at 160 k-points) on 16 vCPUs, summing to 6.9 min.", "BoltzTraP2, band interpolation and Boltzmann transport (24 atoms, 14 bands, 549 irreducible k-points): 6 s on 4 vCPUs (AMD EPYC).", "Together these used 1.8 vCPU-hours."]}}